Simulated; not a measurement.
{"formula": "Ga2O3", "space_group": "C2/m", "property": "the gap in a hybrid whose exact exchange follows the crystal's screening at every distance", "method": {"name": "a range-separated dielectric-dependent hybrid, starting from the crystal as relaxed in r²SCAN", "program": "dft", "run_in": "DD-RSH-CAM with spin–orbit coupling", "in_general": "DD-RSH-CAM (Chen et al., 2018, Phys. Rev. Materials 2, 073803) has full exact exchange at short range, and at long range a share 1/ε∞, by r²SCAN. Elements beyond Ni bring spin–orbit coupling, except beside some lanthanides. Zero-point motion is omitted. On 37 semiconductors without O or Cu, at measured cells, its mean error was 0.16 eV, and plain HSE06's 0.22. Many oxides' gaps are 0.5 to 1 eV too wide. The DFT code gives the permittivity, the screening and the levels. Our own scripts fit the range, and find the band edges, taking levels between the k-mesh's points from a like hybrid of shorter range."}, "notes": ["The DFT code calculated the crystal as relaxed in r²SCAN, with no atom moved, and made its orbitals self-consistent in the dielectric-dependent hybrid DD-RSH-CAM. Here its share of exact exchange falls from 100% at short range to 26.5% at long range, and the rest is PBE's. The share is half way down when two electrons are 0.33 Å apart."], "values": {"band_gap_by_DD-RSH-CAM_in_eV": 5.67, "excess_of_the_least_direct_gap_over_the_band_gap_by_DD-RSH-CAM_in_eV": 0, "electronic_permittivity_by_r²SCAN": 3.77, "inverse_range_of_the_screening_in_Å⁻¹": 1.46}, "structure": {"cell": {"a": 12.257, "b": 3.039, "c": 5.808, "beta": 103.8}, "sites": [["Ga", "4i", 0.0905, 0, 0.2948], ["Ga", "4i", 0.3413, 0, 0.1855], ["O", "4i", 0.1642, 0, 0.6091], ["O", "4i", 0.1733, 0, 0.0635], ["O", "4i", 0.4963, 0, 0.7562]], "relaxed_in": "r²SCAN", "starting_structure": "a measured one from the Crystallography Open Database"}, "notes_on_the_results": {"notes": ["The share at long range is the inverse of the electronic permittivity, which by perturbation theory in r²SCAN is 3.77, the mean of the principal values 3.70, 3.80 and 3.83.", "The inverse range, μ = 1.46 Å⁻¹, is fitted to the screening, as calculated at 438 wavevectors in the random-phase approximation on r²SCAN's bands.", "Band gap in DD-RSH-CAM, with spin–orbit coupling: 5.67 eV, direct, at Γ. Without the coupling the band gap is the same."]}, "run_times": {"this_calculation": ["r²SCAN DFPT permittivity and Born charges with their ground state (10 atoms, 96 k-points, 10×10×10 k-mesh for the field's response in a reduced basis): 2.6 min on 16 vCPUs (AMD EPYC).", "RPA@r²SCAN dielectric matrix at one q-point with its ground state (10 atoms, 6 k-points, 943 empty bands, 150 eV screening cutoff): 19 s on 16 vCPUs (Intel Xeon).", "DD-RSH-CAM single point (10 atoms, 72 k-points): 29 s on 16 vCPUs (Intel Xeon).", "DD-RSH-CAM's screened stand-in single point with band energies (10 atoms, 72 k-points, bands at 5 k-points): 48 s on 16 vCPUs (Intel Xeon).", "r²SCAN+SOC single point with band energies (10 atoms, 64 k-points, with a search for the band edges over many further k-points): 47 s on 16 vCPUs (AMD EPYC).", "DD-RSH-CAM+SOC single point (10 atoms, 72 k-points): 2.4 min on 16 vCPUs (Intel Xeon).", "DD-RSH-CAM's screened stand-in+SOC single point with band energies (10 atoms, 72 k-points, bands at 2 k-points): 3.3 min on 16 vCPUs (AMD EPYC).", "Together these used 2.9 vCPU-hours."]}}